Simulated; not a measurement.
{"formula": "ErCu3Fe4O12", "space_group": "Im-3", "property": "surface energy and band edges", "of": {"face": "(2 1 1)", "terminations": ["O, with ErCuFe2O2 at 0.66 Å beneath it as cut", "O, with O at 0.66 Å beneath it as cut"]}, "method": {"name": "r²SCAN+U (U = 2.5 eV on Fe) on a slab", "program": "our DFT code"}, "notes": ["The cut isn't flat, but goes round some atoms.", "The cut breaks 12.1 Fe–O (1.99 Å), 9.1 Er–O (2.56 Å) and 3.0 Cu–O (1.86 Å) bonds per nm², for the two new faces together.", "The slab's two sides differ, so its energy and stress are their means, and any pair of numbers is in the order of the terminations.", "With a U, the d or f electrons at a face may have several states, and no other was sought.", "The slab is bare and stoichiometric. A learned potential (PET-OMat) chose its cut and starting positions, from which r²SCAN+U relaxed it, with its middle held.", "The remaining notes are on the crystal's structure and ground state.", "The measured crystal that matches it was made under high pressure, and may be only metastable at normal pressure.", "Er is calculated as trivalent, with its 4f electrons held in the core, so their moment and levels are left out. Its PAW file is pslibrary's, regenerated with an added f projector that was set by agreement with VASP.", "r²SCAN binds monovalent Cu in oxides too weakly against divalent Cu and the metal, by about 0.1 eV for each Cu atom in our test against measurement. So it makes Cu₂O unstable against CuO and Cu, though the real one is stable.", "In our tests on oxides, the gap in r²SCAN with a U missed measured ones by 0.5 eV on average, and was about as often too wide as too narrow.", "r²SCAN+U can choose the wrong magnetic order, or give one to a crystal that really has none."], "caution": "Some of these results are doubtful; see the notes after them.", "values": {"mean_surface_energy_J_per_m2": null, "ionisation_energy_eV": null, "electron_affinity_eV": null}, "structure": {"cell": {"a": 7.353}, "sites": [["Er", "2a", 0, 0, 0], ["Cu", "6b", 0, 0.5, 0.5], ["Fe", "8c", 0.25, 0.25, 0.25], ["O", "24g", 0, 0.1643, 0.3075]], "relaxed_in": "r²SCAN+U (U = 2.5 eV on Fe)", "starting_structure": "a measured one from the Crystallography Open Database", "slab": {"atoms": 240, "thickness_A": 18.0, "surface_cell": {"a": 10.4, "b": 12.74, "gamma": 90.0}}}, "ground_state": {"method": "r²SCAN+U", "program": "our DFT code", "energy_above_hull_meV_per_atom": 33, "magnetic_order_without_4f_moments": "antiferromagnetic"}, "notes_on_the_results": {"notes": ["The slab, or the cell that it's set against, may not have kept the crystal's state of spins and orbitals, since the slab has under a quarter of that cell's gap. So its figures are unreliable, and none is given as a value."], "on_the_method": {"known_error": "None applies, since it gives no value."}}, "run_times": {"this_property": ["The learned potential PET-OMat, first guess at the structure, which DFT may not use (40 atoms): 11 s on 4 vCPUs (AMD EPYC).", "The learned potential PET-OMat, screening and relaxations of candidate slabs, 5 runs: from 11 s (at most 96 atoms) to 2.9 min (at most 196 atoms, 2 faces) on 16 vCPUs (Intel Xeon), summing to 10 min.", "Our DFT code, r²SCAN+U single point, 17 runs (spin-polarised): from 50 s (80 atoms, 9 k-points, cell with vacuum) to 20 min (120 atoms, 64 k-points, cell with vacuum) on 16 vCPUs, summing to 1.7 h.", "Our DFT code, r²SCAN+U single point, 3 runs (40 atoms, spin-polarised): from 48 s (36 k-points) to 70 s (32 k-points) on 4 vCPUs (Intel Xeon), summing to 2.9 min.", "Our DFT code, r²SCAN+U single point, 3 runs (spin-polarised, cell with vacuum): from 14 min (240 atoms, 9 k-points) to 62 min (240 atoms, 30 k-points) on 32 vCPUs, summing to 93 min.", "Our DFT code, r²SCAN+U relaxation in a fixed cell, 7 runs (spin-polarised, cell with vacuum): from 3.7 min (80 atoms, 9 k-points, 7 steps) to 18 min (160 atoms, 4 k-points, 16 steps) on 16 vCPUs, summing to 60 min.", "Our DFT code, r²SCAN+U relaxation in a fixed cell, 3 runs (spin-polarised, cell with vacuum): from 13 min (160 atoms, 12 k-points, 6 steps) to 45 min (240 atoms, 12 k-points, 7 steps) on 32 vCPUs, summing to 72 min.", "Our DFT code, r²SCAN+U single point with band energies, 2 runs (120 atoms, spin-polarised, cell with vacuum): 5.5 min (16 k-points, bands at 20 k-points) and 16 min (48 k-points, bands at 14 k-points) on 16 vCPUs (AMD EPYC).", "Our DFT code, r²SCAN+U single point with band energies (40 atoms, 3×3×3 k-mesh, bands at 1 k-point, spin-polarised): 22 s on 4 vCPUs (Intel Xeon).", "Our DFT code, r²SCAN+U single point with band energies, 2 runs (240 atoms, bands at 14 k-points, spin-polarised, cell with vacuum): 15 min (9 k-points) and 72 min (30 k-points) on 32 vCPUs.", "Our DFT code, HSE06 single point with band energies (40 atoms, 3×3×3 k-mesh, bands at 2 k-points, spin-polarised): 3.8 min on 32 vCPUs (AMD EPYC).", "Our DFT code, HSE06 single point, with its SCF unconverged, 2 runs (80 atoms, spin-polarised, cell with vacuum): 15 min (6 k-points) and 36 min (9 k-points) on 32 vCPUs.", "Our DFT code, HSE06 single point, 2 runs (80 atoms, spin-polarised, cell with vacuum): 3.2 h (6 k-points) and 5.9 h (9 k-points) on 32 vCPUs (Intel Xeon).", "Together these used 507 vCPU-hours.", "These runs were for 5 cuts of its faces together."]}}